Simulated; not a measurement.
{"formula": "KGe3TaO9", "space_group": "P-6c2", "property": "surface energy and band edges", "of": {"face": "(1 0 -1 0)", "terminations": ["half a plane of O, with TaO2 at 1.33 Å beneath it as cut", "half a plane of O, with K at 0.65 Å beneath it as cut"]}, "method": {"name": "r²SCAN on a slab", "program": "dft"}, "notes": ["The cut leaves half of one plane on each side, and a face that ends in a whole plane can have very different values.", "The cut breaks 14.0 K–O (2.93 to 3.56 Å), 2.8 Ge–O (1.73 Å) and 2.8 Ta–O (1.97 Å) bonds per nm², for the two new faces together.", "The slab's two sides differ, so its energy and stress are their means, and any pair of numbers is in the order of the terminations.", "The slab is bare and stoichiometric. A learned potential (PET-OMat) chose its cut.", "The values leave out spin–orbit coupling.", "The remaining notes are on the crystal's structure and ground state.", "In a wide-gap oxide of Ti, V, Nb, Ta, Mo or W, the gap in r²SCAN is typically 0 to 15% below the measured edge of absorption, by our tests."], "caution": "Some of these results are doubtful; see the notes after them.", "values": {"mean_surface_energy_J_per_m2": null, "ionisation_energy_eV": null, "electron_affinity_eV": null}, "structure": {"cell": {"a": 6.99, "c": 10.215}, "sites": [["K", "2a", 0, 0, 0], ["Ge", "6k", 0.4485, 0.0429, 0.25], ["Ta", "2c", "1/3", "2/3", 0], ["O", "6k", 0.4013, 0.2676, 0.25], ["O", "12l", 0.1066, 0.429, 0.1099]], "relaxed_in": "r²SCAN", "starting_structure": "a measured one from the Crystallography Open Database", "slab": {"atoms": 168, "thickness_A": 18.2, "surface_cell": {"a": 10.22, "b": 13.98, "gamma": 90.0}}}, "ground_state": {"method": "r²SCAN", "program": "dft", "energy_above_hull_meV_per_atom": 12, "magnetic_order": "none"}, "notes_on_the_results": {"notes": ["As cut, the slab has an electric field inside, from a polar cut or from charge that passes between its sides, and it wasn't relaxed. Another termination of this face needn't have one. Such a field tilts a slab's levels, and makes its energy depend on its thickness. So its figures are unreliable, and none is given as a value."], "on_the_method": {"known_error": "None applies, since it gives no value."}}, "run_times": {"this_property": ["The learned potential PET-OMat, first guess at the structure, which DFT may not use (28 atoms): 14 s on 4 vCPUs (AMD EPYC).", "The learned potential PET-OMat, screening and relaxations of candidate slabs, 8 runs: from 8 s (at most 128 atoms) to 18 min (at most 128 atoms, 9 faces) on 16 vCPUs, summing to 57 min.", "r²SCAN single point, 31 runs: from 15 s (56 atoms, 18 k-points) to 17 min (224 atoms, 18 k-points, cell with vacuum) on 16 vCPUs (AMD EPYC), summing to 2.6 h.", "r²SCAN single point, 3 runs (28 atoms): from 32 s (28 k-points) to 48 s (42 k-points) on 4 vCPUs (AMD EPYC), summing to 1.9 min.", "r²SCAN relaxation in a fixed cell, 3 runs (cell with vacuum): from 6.2 min (140 atoms, 2 k-points, 26 steps) to 21 min (224 atoms, 8 k-points, 14 steps) on 16 vCPUs, summing to 35 min.", "r²SCAN single point with band energies (224 atoms, 18 k-points, bands at 10 k-points, cell with vacuum): 11 min on 32 vCPUs (AMD EPYC).", "r²SCAN single point with band energies (28 atoms, 18 k-points, bands at 1 k-point): 15 s on 4 vCPUs (AMD EPYC).", "HSE06 single point with band energies (28 atoms, 18 k-points, bands at 1 k-point): 38 s on 16 vCPUs (AMD EPYC).", "Together these used 72 vCPU-hours.", "These runs were for 9 cuts of its faces together."]}}